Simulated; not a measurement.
{"property": "how strain changes a hop's barrier", "host": "θ-Al2O3", "formula": "Al2O3", "defect": "an interstitial Ru", "symbol": "Ru_i", "method": "Plane-wave PAW DFT, in a supercell of 190 sites with one k-point away from Γ, Gaussian smearing of 0.01 eV and no symmetry, at 0 K and without vibrations, dispersion or spin–orbit coupling. The starts are the lowest form and the highest saddle of the lowest path for long-range travel that a search with elastic bands had found in r²SCAN, without strain and with an older build. r²SCAN relaxed the atoms to 0.005 eV/Å without strain, and to 0.01 at each strain of the series. The saddle, to twice those forces, came from a minimum-mode search that tested its curvature and order once but not its ends, and was mostly followed by relaxations across that mode and our own Newton steps along it. HSE06 and PBEsol each moved the atoms again, without strain. Each method has its own lattice and elastic constants, and its cutoff's middle is 570 eV in r²SCAN, 510 eV in HSE06 and 510 eV in PBEsol. Each relaxed cell was searched for lower electronic states, with an open shell's net spin held. A strained one starts from the unstrained structure and magnetic order, so another form may come lower under strain. Dipoles come from the stress less the perfect supercell's, averaged over the defect's own symmetry. Charged formation energies have Kumagai and Oba's correction, with r²SCAN's static permittivity and its slope in the strain. Their dipoles take the band edge's own slope, in place of the program's estimated offset. A barrier is a plain difference of energies.", "known_error": "This kind missed its check against measurements. The main methods missed five measured migration volumes, all small, by 93% of their mean size on average. Only one was in a host with a gap, germanium, where r²SCAN has the right sign but over twice the size. No saddle's anisotropy was checked. A migration volume can depend on the supercell's size, mostly in oxides and Ge. In r²SCAN a larger supercell changed 13 of 77 migration volumes by over 10% and 0.5 Å³, with a median of 19% among those. Ten of them were among the 32 in oxides, and two among the five in Ge.", "definitions": "Strain and stress are positive in tension. The conventional cell's a lies along x and its b in the plane of x and y, and tensors are listed as xx, yy, zz, yz, xz and xy. The elastic dipole is minus the formation energy's slope in the strain, with the atoms' chemical potentials fixed. The relaxation volume is that energy's slope in the pressure, where 1 Å³ is 6.24 meV/GPa. It's the crystal's change of volume at a fixed number of sites. An atom's listed neighbours are only its nearest, and may leave out bonds that are over about a tenth longer. A charged defect's values depend on where its electrons go, and have the Fermi level tied to the valence band's top unless they name the conduction band. Where a strain splits either edge, dipoles and slopes take its mean. The barrier is the saddle's energy over the lowest form's, which needn't lie beside it, and leaves out the defect's formation. The migration dipole is the saddle's less the mean over the lowest form's orientations, and a positive migration volume means that pressure raises the barrier. Under biaxial strain the crystal is a film on the named plane with a free face, and under uniaxial stress a bar along the named direction with free sides, both by linear elasticity.", "notes": ["This charge needn't be the stable one at a given Fermi level.", "Without strain, one such path runs only along one line, or any equivalent one, and the search found none as low that spreads further.", "All the methods share a supercell and k-point that needn't have the host's symmetry. Where an unpaired electron has nearly equal orbitals to choose from, that can pick one or turn the dipole.", "At a biaxial strain of +1% in r²SCAN, the lowest form may have changed its form, as an atom moved 0.20 Å and its energy is 16 meV lower than the stresses account for.", "In r²SCAN the program doubted the state or energy of the saddle (changed_orbitals).", "In HSE06 the program doubted the state or energy of the saddle (changed_orbitals).", "In r²SCAN the search for lower electronic states lowered the saddle by 0.05 eV, and the values are for that lower state.", "The series has no value for the saddle at any strain, since its run didn't start in the same electronic state."], "host_crystal": {"space_group": "C2/m", "a_b_c_Å": {"r²SCAN": [11.809, 2.91, 5.621], "HSE06": [11.802, 2.908, 5.615], "PBEsol": [11.814, 2.919, 5.635]}, "β_in_r²SCAN_degrees": 104.1, "volume_per_atom_Å3": {"r²SCAN": 9.37, "HSE06": 9.35, "PBEsol": 9.42}, "bulk_modulus_GPa": {"r²SCAN": 203, "HSE06": 203, "PBEsol": 190}, "elastic_constants_in_r²SCAN_GPa": {"C11": 298, "C12": 123, "C13": 147, "C15": -30, "C22": 428, "C23": 71, "C25": 16, "C33": 444, "C35": 17, "C44": 83, "C46": 23, "C55": 113, "C66": 133}, "band_gap_eV": {"r²SCAN": 5.57, "HSE06": 6.6, "PBEsol": 4.55}, "gap_under_pressure_meV_per_GPa": {"r²SCAN": 44.9, "HSE06": 45.4, "PBEsol": 44.9}}, "lowest_form": {"charge": 1, "net_spin_μB": 1, "structure_in_r²SCAN": {"point_group_within_0.04_Å": "-1", "in_words": "One Ru lies between the sites, with 2 O at 1.99 Å, 2 Al at 2.33 Å, 2 O at 2.37 Å and 2 Al at 2.62 to 2.63 Å. One O has 3 Al at 1.83 to 1.97 Å and 1 Ru at 1.99 Å, and lies 0.51 Å from a site of O, which in the perfect crystal has 3 neighbours at a mean 1.83 Å. The host's other largest moves are O by 0.50 Å. The largest moments, in μB, are 0.80 on Ru.", "nearest_atoms_Å": ["O 0.84 0.42 -0.32", "Ru -0.84 -0.42 0.32", "Al 0.78 1.85 -1.47", "Al 0.99 0.34 1.55", "Al 0.87 -1.12 -1.54", "O -2.54 -1.26 0.96", "Al -2.68 -1.18 -0.91", "O -2.01 1.57 0.88", "O 0.32 -2.41 -0.24", "Al -2.56 0.28 2.18"]}, "Bader_charges_and_volumes_in_r²SCAN": "Ru +0.29 e and 15.1 Å³; O -1.58 e and 11.1 Å³; the perfect host's Al +2.59 e and 3.3 Å³; the perfect host's O -1.73 e and 13.4 Å³", "elastic_dipole_eV": {"r²SCAN": [26.1, 10.3, 18.5, -1.9, -0.9, 9.2], "HSE06": [25.6, 10.3, 17.1, -1.9, -0.4, 9.2], "PBEsol": [23.3, 8.8, 18.2, -2.0, -0.1, 9.3]}, "relaxation_volume_Å3": {"r²SCAN": 15.1, "HSE06": 14.7, "PBEsol": 14.9}, "relaxation_volume_with_the_Fermi_level_at_the_conduction_band_Å3": {"r²SCAN": 22.3, "HSE06": 22.0, "PBEsol": 22.1}}, "saddle": {"charge": 1, "net_spin_μB": 1, "structure_in_r²SCAN": {"point_group_within_0.04_Å": "1", "in_words": "One Ru lies between the sites, with 3 O at 1.94 to 2.10 Å, 1 Al at 2.31 Å and 3 Al at 2.46 to 2.56 Å. One O has 3 Al at 1.90 to 1.95 Å and 1 Ru at 1.94 Å, and lies 0.54 Å from a site of O, which in the perfect crystal has 3 neighbours at a mean 1.83 Å. The host's other largest moves are Al by 0.34 Å, Al by 0.32 Å and O by 0.32 Å. The largest moments, in μB, are 0.74 on Ru.", "nearest_atoms_Å": ["O 0.90 0.07 -0.34", "Ru -0.90 -0.07 0.34", "Al 0.81 1.57 -1.52", "Al 1.03 0.06 1.60", "Al 0.83 -1.46 -1.54", "O -2.36 -1.40 0.92", "O -2.24 1.45 0.91", "Al -2.55 -1.41 -0.91", "Al -2.50 1.48 -0.89", "Al -2.63 0.05 2.23"]}, "Bader_charges_and_volumes_in_r²SCAN": "Ru +0.27 e and 15.9 Å³; O -1.53 e and 11.0 Å³", "elastic_dipole_eV": {"r²SCAN": [27.7, 13.4, 23.0, 0.0, -2.1, 1.8], "HSE06": [27.1, 13.0, 21.9, 0.1, -1.4, 1.3], "PBEsol": [22.6, 10.8, 25.6, 0.0, -0.1, 0.0]}, "relaxation_volume_Å3": {"r²SCAN": 17.3, "HSE06": 16.9, "PBEsol": 16.6}, "relaxation_volume_with_the_Fermi_level_at_the_conduction_band_Å3": {"r²SCAN": 24.5, "HSE06": 24.1, "PBEsol": 23.8}}, "hop": {"largest_moves_between_its_ends": "Ru by (0.0, 1.5, 0.0) Å", "barrier_eV": {"r²SCAN": 0.53, "HSE06": 0.61, "PBEsol": 0.42}, "migration_dipole_eV": {"r²SCAN": [1.6, 3.1, 4.5, 0.0, -1.2, 1.8], "HSE06": [1.5, 2.6, 4.8, 0.1, -1.0, 1.3], "PBEsol": [-0.7, 1.9, 7.4, 0.0, 0.0, 0.0]}, "migration_volume_Å3": {"r²SCAN": 2.2, "HSE06": 2.1, "PBEsol": 1.8}, "slopes_of_the_barrier": {"meV_per_%_of_biaxial_strain": {"(0 0 1)": {"r²SCAN": -22, "HSE06": -15, "PBEsol": 27}}, "meV_per_%_of_strain_under_uniaxial_stress": {"[1 0 0]": {"r²SCAN": 9, "HSE06": 10, "PBEsol": 35}}}, "classical_rates_with_an_assumed_prefactor_of_1e13_per_s": {"at_400_°C": {"log10_of_hops_per_s": {"r²SCAN": 9.1, "HSE06": 8.4, "PBEsol": 9.9}, "factor_at_1_GPa_of_pressure": {"r²SCAN": 0.79, "HSE06": 0.8, "PBEsol": 0.83}, "range_of_the_methods_in_decades": 1.4}}}, "agreement_of_the_methods": "Each of the defect's volumes and slopes has 3 methods. Of the 7 that aren't close to zero, they differ on the sign of 1 (the biaxial slope for the barrier on (0 0 1)), and their range is a median 4% of the largest size.", "series_in_r²SCAN": {"hydrostatic_pressure": {"volume_change_%": [-1.5, 0.0, 1.5], "pressure_GPa": [3.14, 0.0, -2.97], "lowest_form": {"mean_distance_from_Ru_to_its_2_nearest_O_Å": [1.989, 1.994, 1.999]}, "saddle": {"mean_distance_from_Ru_to_its_3_nearest_O_Å": [null, 2.032, null]}, "barrier_eV": [null, 0.527, null]}, "biaxial_strain_on_(0 0 1)": {"strain_%": [-2.0, -1.0, 0.0, 1.0, 2.0], "stress_GPa": [-8.51, -4.3, 0.0, 4.27, 8.45], "volume_change_per_unit_strain": 1.5, "lowest_form": {"mean_distance_from_Ru_to_its_2_nearest_O_Å": [1.972, 1.983, 1.994, 2.013, 2.021]}, "saddle": {"mean_distance_from_Ru_to_its_3_nearest_O_Å": [null, null, 2.032, null, null]}, "barrier_eV": [null, null, 0.527, null, null]}, "uniaxial_stress_along_[1 0 0]": {"strain_%": [-1.0, 0.0, 1.0], "stress_GPa": [-2.09, 0.0, 2.14], "volume_change_per_unit_strain": 0.45, "lowest_form": {"mean_distance_from_Ru_to_its_2_nearest_O_Å": [1.99, 1.994, 1.997]}, "saddle": {"mean_distance_from_Ru_to_its_3_nearest_O_Å": [null, 2.032, null]}, "barrier_eV": [null, 0.527, null]}}, "run_times": ["r²SCAN relaxation and search for lower states of the perfect supercell, in the DFT code (190 atoms): 121 s on 8 vCPUs (AMD EPYC).", "r²SCAN relaxation and search for lower states, in the DFT code, 2 runs (191 atoms): 372 to 438 s each on 8 vCPUs (AMD EPYC, Intel Xeon).", "r²SCAN relaxations and searches for lower states under strain of the perfect supercell, in the DFT code, 3 runs (190 atoms): 175 to 450 s each on 8 vCPUs (AMD EPYC).", "r²SCAN relaxations and searches for lower states under strain, in the DFT code (191 atoms): 4,103 s on 8 vCPUs (AMD EPYC).", "r²SCAN saddle search and search for lower states, in the DFT code (191 atoms): 4,530 s on 8 vCPUs (AMD EPYC).", "r²SCAN saddle searches and searches for lower states under strain, in the DFT code (191 atoms): 15,020 s on 8 vCPUs (AMD EPYC).", "HSE06 relaxation and search for lower states of the perfect supercell, in the DFT code (190 atoms): 25 s on one H200.", "HSE06 relaxation and search for lower states, in the DFT code (191 atoms): 42 s on one H100.", "HSE06 saddle search and search for lower states, in the DFT code (191 atoms): 361 s on one H100.", "PBEsol relaxation and search for lower states of the perfect supercell, in the DFT code (190 atoms): 55 s on 8 vCPUs (AMD EPYC).", "PBEsol relaxation and search for lower states, in the DFT code (191 atoms): 298 s on 8 vCPUs (Intel Xeon).", "PBEsol saddle search and search for lower states, in the DFT code (191 atoms): 2,084 s on 8 vCPUs (Intel Xeon)."]}